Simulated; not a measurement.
{"formula": "Li2MnSiO4", "space_group": "Pmn2_1", "property": "relaxed structure and formation energy", "method": {"name": "r²SCAN+U (U = 1.7 eV on Mn)", "program": "dft", "known_error": "On oxides and halides with a U in our tests, it missed measured formation enthalpies by 0.03 eV per atom and volumes by 1% on average. Its competing phases and elements may have used any of our builds. Put on one zero, their energies agreed within 0.13 meV per atom in nine of ten, but about one magnetic run in fifty ended in another state."}, "notes": ["A learned potential took the relaxation's first steps, and DFT finished it. No distortion of lower symmetry was looked for, except any that an order of spins or orbitals brings, so the crystal may be unstable against one.", "The hull is built from a list of measured and predicted phases of these elements, in the same method. Most of those were relaxed by a learned potential and then loosely by DFT, which in a few left the potential's cell as it was.", "The energies of the metals with a U, and of O₂, F₂ and Cl₂, each have a shift that is fitted to measured formation enthalpies.", "A label such as O1 counts that element's sites, in the structure's order.", "The formation energy is relative to bcc Li, Mn's fitted energy, diamond Si and O₂'s fitted energy.", "Its gap is called direct or indirect in the zone of the magnetic cell, which is twice as large as the crystal's primitive cell and folds its bands.", "In our tests on oxides of divalent Mn or Ni, the gap in r²SCAN with a U was mostly too narrow, by up to 1.8 eV.", "r²SCAN+U can choose the wrong magnetic order, or give one to a crystal that really has none."], "structure": {"cell": {"a": 6.312, "b": 5.343, "c": 4.968}, "sites": [["Li", "4b", 0.2492, 0.1691, 0], ["Mn", "2a", 0, 0.3297, 0.4971], ["Si", "2a", 0, 0.6793, 0.0071], ["O", "2a", 0, 0.3839, 0.913], ["O", "2a", 0, 0.6875, 0.3365], ["O", "4b", 0.2118, 0.8212, 0.8932]], "relaxed_in": "r²SCAN+U (U = 1.7 eV on Mn)", "before_relaxation": {"source": "a measured one from the Crystallography Open Database", "space_group": "Pmn2_1", "cell": {"a": 6.313, "b": 5.368, "c": 4.968}, "sites": [["Li", "4b", 0.2497, 0.1688, 0], ["Mn", "2a", 0, 0.3317, 0.4982], ["Si", "2a", 0, 0.6791, 0.0099], ["O", "2a", 0, 0.3867, 0.9146], ["O", "2a", 0, 0.6868, 0.3381], ["O", "4b", 0.2113, 0.8201, 0.8971]]}}, "values": {"formation_energy_eV_per_atom": -2.633, "energy_above_hull_meV_per_atom": 0, "band_gap_eV": 3.94, "gap_is_direct": false, "least_direct_gap_eV": 3.97, "density_g_per_cm3": 3.19, "volume_Å3_per_atom": 10.47, "magnetic_order": "antiferromagnetic", "kind_of_order_is_decided_in_this_method": true, "net_moment_μB_per_formula_unit": 0.0, "dimensions_of_bonding": 3, "is_polar": true, "nearest_neighbours_Å": {"Si–O": 1.64, "Li–O": 1.94, "Mn–O": 2.06}, "neighbours": {"Li": "4 O at 1.94 to 1.99 Å [LiO₄ tetrahedron]", "Mn": "4 O (2 at 2.06, 1 at 2.07 and 1 at 2.09 Å) [MnO₄ tetrahedron, angles 105 to 124°]", "Si": "4 O (3 at 1.64 and 1 at 1.65 Å) [SiO₄ tetrahedron]", "O1": "1 Si at 1.65 Å, 2 Li at 1.99 Å and 1 Mn at 2.09 Å", "O2": "1 Si at 1.64 Å, 2 Li at 1.94 Å and 1 Mn at 2.07 Å", "O3": "1 Si at 1.64 Å, 2 Li at 1.95 and 1.97 Å and 1 Mn at 2.06 Å"}, "shortest_distances_of_other_pairs_Å": {"Li–Si": 3.03, "Li–Mn": 3.05, "Mn–Si": 3.07, "Li–Li": 3.07}, "lowest_mixture_of_other_formulas": [{"formula": "Li4MnSi2O7", "space_group": "Cc", "share_of_atoms": 0.875, "formation_energy_eV_per_atom": -2.694, "structure_is_from": "the Materials Project"}, {"formula": "MnO", "space_group": "Fm-3m", "share_of_atoms": 0.125, "formation_energy_eV_per_atom": -1.97, "structure_is_from": "the Materials Project"}], "energy_above_that_mixture_meV_per_atom": -29}, "measured": ["Measured at 295 K: a = 6.313 Å, b = 5.368 Å and c = 4.968 Å (Sato et al., Acta Crystallographica E, 2012; COD 2236685). The relaxed volume is 0.5% smaller. In the measured cell, the relaxed fractional coordinates put every atom within 0.02 Å of its measured place.", "The measured magnetic order is antiferromagnetic, from the magnetic susceptibility, on a powder, at low temperature (Belharouak et al., Journal of Physical Chemistry C, 2009).", "The measured Néel temperature is 12 K, from the magnetic susceptibility, on a powder (Belharouak et al., Journal of Physical Chemistry C, 2009).", "A real order can be non-collinear, or repeat over a longer distance than any of the few arrangements that are calculated.", "Measured: volume 10.52 Å³/atom (295 K, diffraction)."], "notes_on_the_results": {"notes": ["Through its 4 O, Li shares corners with 4 Li (Li–O–Li 103 to 110°), 4 Mn and 4 Si. Through its 4 O, Mn shares corners with 8 Li and 4 Si. Through its 4 O, Si shares corners with 8 Li and 4 Mn.", "Another structure of this formula, one from the Materials Project in space group Pnma, lies 1 meV per atom above the crystal, which counts as a tie, and has nearly the same volume.", "The relaxed crystal is itself among the listed phases, and the Materials Project or the COD lists a sample in its space group.", "Occupations of the d shells' natural orbitals, out of 1 for each spin, with U = 1.7 eV on Mn: Mn, majority 1.00 × 2, 0.99 × 3 and minority 0.08, 0.07, 0.06, 0.04, 0.02."]}, "run_times": {"relaxation_and_ground_state": ["r²SCAN+U single point, 7 runs (spin-polarised): from 11 s (16 atoms, 72 k-points, light settings) to 20 s (32 atoms, 36 k-points, light settings) on 4 vCPUs (AMD EPYC), summing to 1.8 min.", "r²SCAN+U single point, 9 runs (spin-polarised): from 6 s (32 atoms, 36 k-points, light settings) to 14 s (32 atoms, 5×5×5 k-mesh) on 16 vCPUs, summing to 85 s.", "r²SCAN+U relaxation (16 atoms, 72 k-points, spin-polarised, 6 steps): 16 s on 16 vCPUs (AMD EPYC).", "r²SCAN+U single point with band energies, 2 runs (32 atoms, 5×5×5 k-mesh, spin-polarised): 28 s (bands at 15 k-points) and 46 s (bands at 76 k-points) on 16 vCPUs (AMD EPYC).", "Together these used 54 vCPU-minutes."]}}